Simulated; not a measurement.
{"material": "amorphous SiO₂/largely crystalline HfO₂ with an oxide layer of 50% Gd and 50% Sm", "family": "dipole layers between amorphous silica and largely crystalline hafnia", "design": {"dopant": "Sm", "codopant": "Gd", "share": 50}, "added_cations_1e14_per_cm2": {"Gd": 3.63, "Sm": 3.63}, "method": "Learned potentials made this structure. NEP89 quenched the two films, and PET-MAD relaxed them, and then, with every mass set to 25 u, melted the middle of the stack at 5000 K, held it at 3200 K for 4.5 ps, cooled it to 1400 K in 9 ps and then to 100 K, and relaxed it. r²SCAN in VASP at 420 eV (PAW, Γ point, dipole correction) then relaxed it for up to 12 steps, towards 0.12 eV/Å. Atoms tagged 0 stayed where the potentials put them, and those tagged 2 moved as one body. A threshold shift is the vacuum step of a blank, which is the same stack with a layer of HfO₂, less this stack's. The learned potential is poor for open 4f shells, so it melted Y in place of Gd, and only the DFT relaxation tells the two apart. There Gd is trivalent, with its 4f electrons held in the core, so their levels are left out of the gap. The learned potential is poor for open 4f shells, so it melted Y in place of Sm, and only the DFT relaxation tells the two apart. There Sm is trivalent, with its 4f electrons held in the core, so their levels are left out of the gap. Our DFT code has no PAW file of Eu, Gd or Yb with 4f in the core, so VASP calculated these cells. The undoped ones are our DFT code's.", "check_against_measurements": "This method missed its check: for six elements, differences between mean shifts were 0.32 V off, where 0.25 was allowed and predicting no change gives 0.44. That supports a large change's direction, and not its size. The other quantities are unchecked. Measured with Gd alone, in other stacks: about −0.35 V from a cap of unknown dose, though +0.11 V without the gate's silicon overlayer (Caraveo-Frescas et al., Applied Physics Letters, 2012). No measured shift was compared for Sm.", "limits": "There is no silicon channel, gate metal or fixed charge, and the layer was put at the interface by hand. The potentials have no explicit long-range electrostatics. PET-MAD's energies favour large dipoles more than r²SCAN's do, so it probably exaggerates differences between layers. The slab's free faces can set its gap. The melt's height is fixed by an assumed volume for each oxide, which the added thickness mostly repeats.", "note": "This is one small glass. Its step scatters from glass to glass by 0.6 to 1.2 V, depending on the layer, so only the mean of many is a prediction. A state's shares are of its weight inside VASP's PAW spheres, and another division would give other shares.", "caution": "Some of these results are doubtful; see the notes after them.", "zero_of_the_shifts": "The blank only adds HfO₂ to HfO₂, which should shift nothing, yet its vacuum step lies 0.26 ± 0.05 V from that of the stack with no layer, for an unknown cause. So the zero of these shifts is unsure by about that much, and those from the blank were mostly more negative than the measured ones.", "threshold_shift_of_all_cells_V": {"mean": -0.564, "standard_error": 0.083, "cells": 127, "mean_from_the_stack_with_no_layer": -0.296}, "r2SCAN": {"vacuum_step_hafnia_less_silica_eV": -1.065, "slab_gap_eV": 4.173, "highest_filled_state_shares": {"O": 0.94, "Si": 0.0, "Hf": 0.03, "Gd": 0.02, "Sm": 0.0}, "lowest_empty_state_shares": {"O": 0.13, "Si": 0.0, "Hf": 0.87, "Gd": 0.0, "Sm": 0.0}, "threshold_shift_V": -0.561, "largest_force_left_eV_per_angstrom": 0.067, "dopants": {"Gd": {"effective_coordination_number": 5.59, "oxygen_bond_angstrom": 2.303, "share_of_its_oxygens_on_Si": 0.63, "share_of_its_oxygens_on_Hf": 0.58}, "Sm": {"effective_coordination_number": 5.42, "oxygen_bond_angstrom": 2.327, "share_of_its_oxygens_on_Si": 0.76, "share_of_its_oxygens_on_Hf": 0.29}}, "Si_O_Si_bridges": 36, "oxygens_on_one_Si": 24, "O_O_bonds": 0}, "structure_from_the_learned_potentials": {"cell_angstrom": [10.5, 10.5, 29.0], "elements": "O Si O O O O O O O O O O O Si Si Si O O Si Si O O O O Si Si O Si Si O Si O Si O O O O Si O Si Si O O O Si O O O O O Si O O O O O O O Si O Si O Si O O Si Si Si Si O O O O Hf O O O Hf O O O Hf O O Hf O O Hf Hf O O Hf O O O O Hf O O O O Hf Hf O Hf O Hf Hf O Hf O O O Hf O O Hf O O Hf O O O Hf Hf O Hf O O O O Hf Hf O O Hf O O O O O Hf O O O O Gd O O O Gd Sm Sm Sm O O Sm Gd O O O O Gd O", "tags": "10011000111011110011001000001110011011000111110101101001111000011100110012112122211122112221111112212122222121121222112122112111221221122111222111111111111111111111", "positions_angstrom": [[10.038, 8.243, 12.396], [8.002, 7.991, 5.953], [7.133, 3.147, 7.324], [7.856, 6.567, 9.397], [0.832, 7.38, 14.707], [8.863, 3.274, 5.416], [6.727, 7.056, 5.566], [1.797, 2.548, 8.402], [9.184, 6.716, 18.367], [3.856, 7.597, 12.928], [3.244, 7.98, 9.782], [3.029, 1.208, 6.488], [9.109, 0.128, 11.842], [6.562, 10.101, 15.186], [1.516, 4.406, 11.091], [4.154, 6.518, 14.1], [7.755, 9.486, 5.291], [6.931, 1.698, 5.067], [5.717, 2.25, 13.74], [2.05, 0.016, 14.871], [6.109, 5.636, 7.699], [7.339, 0.576, 7.427], [2.489, 5.737, 10.786], [2.779, 5.827, 8.304], [5.842, 5.8, 6.112], [6.678, 1.872, 8.194], [9.803, 2.257, 7.871], [6.895, 0.259, 5.868], [3.5, 9.576, 9.539], [2.965, 9.742, 16.002], [8.979, 6.128, 16.838], [10.271, 7.116, 8.084], [10.006, 3.238, 6.553], [5.635, 5.905, 14.121], [6.088, 2.59, 12.169], [5.298, 10.439, 5.87], [6.848, 4.34, 10.184], [7.129, 2.934, 10.968], [10.113, 4.796, 6.999], [2.876, 5.554, 6.704], [8.895, 7.682, 8.742], [7.027, 1.85, 9.755], [8.628, 2.762, 11.59], [5.835, 0.54, 13.946], [8.917, 9.034, 11.478], [0.436, 1.854, 12.79], [8.03, 8.326, 7.537], [5.057, 6.153, 9.918], [1.516, 6.285, 6.12], [6.177, 8.645, 14.658], [9.764, 1.602, 11.725], [4.183, 9.732, 8.036], [7.426, 8.67, 11.93], [0.881, 2.665, 5.904], [4.234, 6.1, 5.981], [9.248, 8.728, 9.911], [2.106, 10.334, 9.682], [2.181, 1.589, 15.229], [3.47, 6.407, 9.647], [3.01, 3.944, 6.511], [10.464, 6.344, 6.66], [6.355, 4.455, 5.296], [4.367, 0.51, 7.074], [0.444, 4.046, 9.899], [0.116, 1.515, 10.289], [6.502, 5.668, 9.288], [2.219, 2.569, 6.823], [7.271, 3.165, 5.711], [0.352, 2.601, 9.114], [4.348, 10.129, 10.845], [9.401, 7.14, 5.654], [5.075, 1.674, 7.976], [2.571, 7.559, 17.997], [9.126, 10.094, 23.505], [0.18, 10.198, 19.934], [4.06, 7.109, 15.689], [5.626, 8.63, 22.112], [0.595, 3.435, 17.535], [2.126, 0.853, 21.925], [2.127, 3.378, 22.114], [7.377, 0.887, 23.881], [6.059, 6.191, 16.074], [2.839, 5.558, 14.045], [4.317, 4.96, 19.515], [7.375, 7.512, 22.402], [3.874, 6.138, 23.873], [5.624, 7.325, 17.827], [1.88, 1.183, 19.665], [2.127, 10.095, 23.507], [3.877, 8.946, 23.933], [9.124, 0.848, 21.922], [5.637, 6.524, 19.722], [0.209, 1.362, 18.139], [5.587, 2.261, 18.082], [0.437, 10.182, 15.143], [7.544, 7.265, 20.263], [6.295, 0.386, 18.684], [3.876, 0.888, 23.877], [2.126, 8.628, 22.114], [2.002, 4.011, 16.063], [5.627, 6.104, 21.92], [2.181, 6.445, 19.691], [3.876, 2.263, 22.406], [9.126, 3.373, 22.117], [5.626, 4.847, 23.502], [7.373, 3.698, 23.932], [3.875, 7.514, 22.404], [9.703, 0.585, 16.512], [7.375, 8.946, 23.929], [4.076, 8.73, 17.275], [5.192, 4.539, 16.58], [0.378, 3.695, 23.932], [7.215, 2.074, 20.207], [5.627, 10.096, 23.505], [9.128, 8.625, 22.114], [0.374, 6.136, 23.882], [9.175, 1.341, 19.681], [3.811, 2.138, 20.324], [9.13, 6.097, 21.921], [9.455, 8.701, 19.34], [2.12, 6.102, 21.923], [3.877, 3.697, 23.932], [9.668, 9.27, 17.492], [8.782, 5.406, 19.882], [0.376, 7.508, 22.407], [2.396, 2.39, 18.152], [5.375, 3.301, 19.81], [7.92, 10.019, 19.647], [0.377, 8.944, 23.933], [7.376, 6.139, 23.873], [4.504, 9.968, 18.798], [2.126, 4.846, 23.505], [7.375, 2.26, 22.407], [0.386, 7.299, 20.248], [3.931, 7.415, 20.316], [0.377, 2.26, 22.406], [5.626, 3.38, 22.111], [7.661, 5.187, 17.027], [9.368, 3.74, 18.895], [0.458, 2.304, 20.372], [5.629, 0.854, 21.925], [9.126, 4.845, 23.506], [0.374, 0.885, 23.877], [9.691, 2.618, 16.182], [6.762, 2.73, 14.843], [4.214, 2.717, 14.096], [1.877, 6.215, 16.216], [8.173, 10.373, 15.232], [6.906, 4.794, 19.793], [10.298, 5.312, 16.474], [1.541, 7.072, 12.713], [7.504, 3.075, 16.758], [2.288, 0.898, 11.496], [1.917, 3.372, 13.845], [8.084, 1.191, 17.807], [5.918, 10.276, 16.69], [5.424, 9.137, 12.54], [9.509, 8.512, 14.554], [1.43, 5.057, 18.58], [0.786, 4.955, 12.43], [2.462, 10.164, 13.336], [2.454, 3.149, 11.519], [3.818, 2.785, 16.467], [8.32, 7.129, 15.762]]}, "structure_after_r2SCAN": {"cell_angstrom": [10.5, 10.5, 29.0], "elements": "O Si O O O O O O O O O O O Si Si Si O O Si Si O O O O Si Si O Si Si O Si O Si O O O O Si O Si Si O O O Si O O O O O Si O O O O O O O Si O Si O Si O O Si Si Si Si O O O O Hf O O O Hf O O O Hf O O Hf O O Hf Hf O O Hf O O O O Hf O O O O Hf Hf O Hf O Hf Hf O Hf O O O Hf O O Hf O O Hf O O O Hf Hf O Hf O O O O Hf Hf O O Hf O O O O O Hf O O O O Gd O O O Gd Sm Sm Sm O O Sm Gd O O O O Gd O", "tags": "10011000111011110011001000001110011011000111110101101001111000011100110012112122211122112221111112212122222121121222112122112111221221122111222111111111111111111111", "positions_angstrom": [[10.144, 8.483, 12.268], [8.002, 7.991, 5.953], [7.133, 3.147, 7.324], [7.851, 6.59, 9.414], [0.702, 7.51, 14.625], [8.863, 3.274, 5.416], [6.727, 7.056, 5.566], [1.797, 2.548, 8.402], [9.243, 6.914, 18.26], [3.797, 7.68, 12.85], [3.179, 8.035, 9.764], [3.029, 1.208, 6.488], [8.94, 0.25, 11.717], [6.517, 10.27, 15.143], [1.417, 4.546, 11.027], [4.093, 6.62, 14.042], [7.755, 9.486, 5.291], [6.931, 1.698, 5.067], [5.603, 2.332, 13.645], [1.982, 0.113, 14.838], [6.109, 5.636, 7.699], [7.339, 0.576, 7.427], [2.462, 5.814, 10.757], [2.779, 5.827, 8.304], [5.842, 5.8, 6.112], [6.678, 1.872, 8.194], [9.803, 2.257, 7.871], [6.895, 0.259, 5.868], [3.444, 9.621, 9.505], [2.902, 9.85, 15.961], [8.936, 6.298, 16.766], [10.271, 7.116, 8.084], [10.006, 3.238, 6.553], [5.603, 6.08, 14.019], [5.974, 2.619, 12.069], [5.298, 10.439, 5.87], [6.768, 4.381, 10.158], [7.067, 2.99, 10.935], [10.113, 4.796, 6.999], [2.876, 5.554, 6.704], [8.895, 7.682, 8.742], [7.034, 1.879, 9.746], [8.556, 2.878, 11.58], [5.75, 0.634, 13.888], [8.932, 9.141, 11.396], [0.285, 1.891, 12.814], [8.03, 8.326, 7.537], [5.045, 6.266, 9.889], [1.516, 6.285, 6.12], [6.194, 8.767, 14.687], [9.667, 1.692, 11.697], [4.183, 9.732, 8.036], [7.535, 8.625, 11.99], [0.881, 2.665, 5.904], [4.234, 6.1, 5.981], [9.216, 8.805, 9.838], [2.053, 10.387, 9.621], [2.093, 1.683, 15.208], [3.446, 6.469, 9.631], [3.01, 3.944, 6.511], [10.464, 6.344, 6.66], [6.355, 4.455, 5.296], [4.367, 0.51, 7.074], [0.403, 4.144, 9.794], [0.079, 1.621, 10.303], [6.477, 5.72, 9.283], [2.219, 2.569, 6.823], [7.271, 3.165, 5.711], [0.344, 2.655, 9.097], [4.318, 10.204, 10.771], [9.401, 7.14, 5.654], [5.075, 1.674, 7.976], [2.529, 7.746, 17.917], [9.092, 10.267, 23.34], [0.15, 10.372, 19.802], [4.035, 7.272, 15.602], [5.592, 8.803, 21.947], [0.56, 3.588, 17.474], [2.092, 1.026, 21.76], [2.093, 3.552, 21.948], [7.342, 1.06, 23.716], [6.057, 6.435, 15.965], [2.762, 5.692, 14.017], [4.284, 5.132, 19.352], [7.341, 7.685, 22.237], [3.84, 6.311, 23.708], [5.577, 7.516, 17.717], [1.836, 1.332, 19.545], [2.092, 10.268, 23.342], [3.843, 9.119, 23.768], [9.09, 1.021, 21.757], [5.599, 6.672, 19.583], [0.166, 1.512, 18.022], [5.556, 2.44, 17.979], [0.37, 10.278, 15.075], [7.512, 7.427, 20.099], [6.265, 0.581, 18.603], [3.842, 1.061, 23.712], [2.092, 8.801, 21.949], [1.967, 4.176, 16.049], [5.593, 6.277, 21.755], [2.146, 6.621, 19.574], [3.842, 2.436, 22.241], [9.092, 3.546, 21.952], [5.592, 5.02, 23.337], [7.339, 3.871, 23.767], [3.84, 7.687, 22.238], [9.67, 0.753, 16.406], [7.341, 9.119, 23.763], [4.04, 8.895, 17.227], [5.23, 4.732, 16.433], [0.343, 3.868, 23.767], [7.179, 2.238, 20.067], [5.593, 10.27, 23.34], [9.094, 8.798, 21.949], [0.339, 6.309, 23.717], [9.143, 1.496, 19.54], [3.784, 2.329, 20.186], [9.095, 6.27, 21.756], [9.422, 8.874, 19.224], [2.086, 6.275, 21.758], [3.842, 3.87, 23.766], [9.597, 9.451, 17.39], [8.726, 5.583, 19.738], [0.341, 7.681, 22.242], [2.34, 2.55, 18.06], [5.344, 3.488, 19.684], [7.89, 10.19, 19.52], [0.342, 9.118, 23.768], [7.341, 6.312, 23.708], [4.47, 10.158, 18.712], [2.092, 5.019, 23.34], [7.341, 2.433, 22.242], [0.379, 7.508, 20.124], [3.911, 7.577, 20.175], [0.342, 2.433, 22.241], [5.592, 3.553, 21.946], [7.581, 5.457, 17.1], [9.308, 3.908, 18.768], [0.424, 2.482, 20.223], [5.594, 1.027, 21.76], [9.092, 5.018, 23.34], [0.34, 1.058, 23.712], [9.735, 2.771, 16.039], [6.667, 2.864, 14.698], [4.095, 2.778, 13.984], [1.798, 6.4, 16.159], [8.117, 10.59, 15.143], [6.867, 4.954, 19.724], [10.197, 5.417, 16.354], [1.505, 7.242, 12.633], [7.472, 3.299, 16.639], [2.297, 1.002, 11.484], [1.661, 3.504, 13.85], [8.063, 1.35, 17.697], [5.869, 10.482, 16.629], [5.445, 9.159, 12.468], [9.375, 8.672, 14.398], [1.359, 5.26, 18.472], [0.634, 5.142, 12.309], [2.407, 10.208, 13.322], [2.313, 3.286, 11.494], [3.81, 2.948, 16.364], [8.243, 7.236, 15.647]]}, "notes_on_the_results": {"known_limit": "Where our DFT code holds a lanthanide's 4f shell in the core, it uses pslibrary's PAW files with an added f projector. That projector was set by agreement with VASP, so a repeat in VASP isn't wholly independent. "}, "run_times": ["melt and quench of 2 cells with the learned potential PET-MAD, 64 runs (164 atoms): 3,923 to 6,856 s each on 4 vCPUs (AMD EPYC).", "r²SCAN relaxation in VASP, 127 runs (164 atoms): 1,276 to 7,498 s each on 16 vCPUs (AMD EPYC, Intel Xeon).", "HSE06 single point in VASP, 4 runs (164 atoms): 1,474 to 2,266 s each on 16 vCPUs (AMD EPYC)."]}